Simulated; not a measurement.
{"formula": "Ti2Cr2AlC3", "space_group": "P6_3/mmc", "property": "altermagnetism and spin splitting", "method": {"name": "r²SCAN", "program": "dft", "known_error": "Its classing of a given order agreed with a second analysis for all 137 antiferromagnets in our tests, so it is as sure as the calculated order and structure."}, "notes": ["The remaining notes are on the crystal's structure and ground state.", "r²SCAN can give a metal moments that are too large, or that the real one lacks, and can choose the wrong order."], "caution": "The crystal's structure or ground state is in some doubt; see the notes after the results.", "values": {"is_altermagnet": false, "largest_spin_moment_within_a_sphere_μB": 1.75, "best_other_order_less_best_altermagnet_meV_per_magnetic_atom": -65}, "structure": {"cell": {"a": 2.987, "c": 22.782}, "sites": [["Ti", "4f", "1/3", "2/3", 0.0544], ["Cr", "4e", 0, 0, 0.1567], ["Al", "2c", "1/3", "2/3", 0.25], ["C", "2a", 0, 0, 0], ["C", "4f", "1/3", "2/3", 0.6135]], "relaxed_in": "r²SCAN", "starting_structure": "a calculated one, made by putting other elements into a structure from the Materials Project or the Crystallography Open Database and relaxing it with the learned potential PET-OMat"}, "ground_state": {"method": "r²SCAN", "program": "dft", "energy_above_hull_meV_per_atom": 0, "magnetic_order": "antiferromagnetic"}, "notes_on_the_results": {"notes": ["In the calculated order, spins are opposed in 1/3 of the Cr–Cr pairs at 2.99 Å and in none at 4.25 Å. The real crystal's pattern can be another.", "It isn't an altermagnet, since a translation takes one spin's atoms to the other's, which makes the two spins' bands the same at every k-point. Of the orders that were searched, the best altermagnet lies 65 meV per Cr higher. That compares the best order of each sort on the structure and k-points of the search's rougher runs, and so leaves out what each gains by relaxing.", "The remaining notes are on the crystal's structure and ground state.", "A non-collinear magnetic order, of which none was calculated, is likely to be lower.", "In its magnetic order, a distortion shifts atoms by up to 0.04 Å, which is averaged out in the structure that is given."]}}